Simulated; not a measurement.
{"formula": "MgBeTe2", "space_group": "Pmn2_1", "property": "lattice thermal conductivity", "of": {"temperature_K": 600}, "method": {"name": "the phonons' Boltzmann equation with three-phonon, four-phonon and isotope scattering, and wave-like tunnelling between branches, on forces from r²SCAN+rVV10", "program": "The DFT code, phono3py 4.13 and FourPhonon 1.3, with our own scripts for the force constants", "known_error": "In our test of r²SCAN near 300 K on 44 crystals that are bonded in three dimensions, it lay typically 13% above single crystals' measured values and 50% above polycrystals', and one in ten was off by a factor of 2."}, "notes": ["Mg and Be are ordered here on sites with like surroundings, over which a real sample may mix them at random. The conductivity is the ordered model's. Scattering by disorder is left out, so the disordered alloy's may be several times lower, above all where it mixes unlike masses.", "The conductivity is a mean over directions, for the perfect lattice as it is at 0 K, whether or not that survives to this temperature.", "The force constants were fitted to the forces in 178 randomly displaced supercells, with Born charges found by perturbation theory with r²SCAN.", "The strongest bonds set the cubic forces' share, which says little of a loosely held atom.", "The carriers' medians are weighted by the heat that each mode carries, and that of the free path needn't be the product of the other two. These medians follow whichever modes still carry the heat, so more scattering can raise them.", "Branches are counted from the lowest at each wavevector.", "The phonons' mesh has 1,309 wavevectors, and a listed mode's share of the heat is that of all its equivalent wavevectors together. The modes nearest Γ also stand for the longer waves that the mesh misses, so their shares, and those of the lowest frequencies, depend on the mesh. The four-phonon rates are sampled at random, so the lifetime and share of a mode that is scattered mostly that way can be far off.", "Tunnelling between branches is in the conductivity, and is left out of the shares of the heat and of the medians.", "The grains' walls are taken to scatter every phonon. The values by axis within one grain have the bulk crystal's tunnelling.", "An element's sites are numbered in the order in which the structure lists them.", "Wavevectors q are in the reciprocal axes of the conventional cell.", "The values leave out spin–orbit coupling.", "The remaining notes are on the crystal's structure and ground state.", "The gap in r²SCAN+rVV10 is typically 20 to 30% too narrow, by our tests.", "With spin–orbit coupling a gap in r²SCAN+rVV10 is usually too narrow, so it needn't be nearer the real one than the gap without."], "structure": {"cell": {"a": 4.21, "b": 8.663, "c": 6.021}, "sites": [["Mg", "2a", 0, 0.1397, 0], ["Be", "2a", 0, 0.6099, 0.0027], ["Te", "2a", 0, 0.3987, 0.2755], ["Te", "2a", 0, 0.8535, 0.2079]], "relaxed_in": "r²SCAN+rVV10", "starting_structure": "a calculated one from the Alexandria database"}, "values": {"conductivity_W_per_m_K": 5.8, "conductivity_by_axis_W_per_m_K": {"a": 6.7, "b": 5.2, "c": 5.5}, "isotopically_pure_conductivity_W_per_m_K": 6.0, "conductivity_in_100_nm_grains_W_per_m_K": 3.6, "conductivity_by_axis_within_one_100_nm_grain_W_per_m_K": {"a": 4.4, "b": 3.2, "c": 3.2}, "frequency_below_which_heat_is_carried_in_100_nm_grains_cm-1": {"50%": 61, "90%": 108}, "percent_of_heat_by_the_lowest_three_branches_in_100_nm_grains": 46, "lattice_thermal_diffusivity_mm2_per_s": 4.0, "isochoric_heat_capacity_MJ_per_m3_K": 1.46, "heat_carriers": {"median_free_path_nm": 40, "median_speed_km_per_s": 2.0, "median_lifetime_ps": 20, "percent_of_heat_capacity_that_carries_half_the_heat": 1.9}, "frequency_below_which_heat_is_carried_cm-1": {"50%": 45, "90%": 100}, "percent_of_heat_by_frequency_cm-1": {"0 to 20": 18, "20 to 40": 27, "40 to 60": 19, "60 to 80": 13, "80 to 100": 13, "100 to 120": 7, "over 120": 3}, "percent_of_heat_by_branch": {"1": 21, "2": 22, "3": 18, "4": 6, "5": 4, "6": 7, "7 to 24": 22}, "modes_that_carry_the_most_heat": [{"branch": 3, "at": "q = (1/17, 1/7, 1/11)", "equivalent_wavevectors": 8, "frequency_cm-1": 37, "speed_km_per_s": 4.0, "lifetime_ps": 40, "percent_of_heat": 1.9}, {"branch": 2, "at": "q = (0, 0, 1/11)", "equivalent_wavevectors": 2, "frequency_cm-1": 13, "speed_km_per_s": 2.5, "lifetime_ps": 280, "percent_of_heat": 1.7}, {"branch": 3, "at": "q = (1/17, 0, 0)", "equivalent_wavevectors": 2, "frequency_cm-1": 20, "speed_km_per_s": 4.2, "lifetime_ps": 120, "percent_of_heat": 1.7}, {"branch": 1, "at": "q = (0, 0, 1/11)", "equivalent_wavevectors": 2, "frequency_cm-1": 13, "speed_km_per_s": 2.5, "lifetime_ps": 300, "percent_of_heat": 1.7}, {"branch": 3, "at": "q = (0, 1/7, 1/11)", "equivalent_wavevectors": 4, "frequency_cm-1": 34, "speed_km_per_s": 4.5, "lifetime_ps": 49, "percent_of_heat": 1.6}, {"branch": 2, "at": "q = (1/17, 0, 0)", "equivalent_wavevectors": 2, "frequency_cm-1": 12, "speed_km_per_s": 2.5, "lifetime_ps": 290, "percent_of_heat": 1.6}, {"branch": 3, "at": "q = (0, 1/7, 0)", "equivalent_wavevectors": 2, "frequency_cm-1": 24, "speed_km_per_s": 4.3, "lifetime_ps": 72, "percent_of_heat": 1.4}, {"branch": 1, "at": "q = (1/17, 1/7, 0)", "equivalent_wavevectors": 4, "frequency_cm-1": 18, "speed_km_per_s": 2.4, "lifetime_ps": 140, "percent_of_heat": 1.4}], "heat_capacity_weighted_anharmonic_linewidth_percent_of_frequency": 1.9, "cubic_forces_at_classical_thermal_displacements_percent_of_harmonic": 27, "four_phonon_percent_of_heat_carrying_phonons_scattering": 23, "tunnelling_percent_of_conductivity": 2}, "ground_state": {"method": "r²SCAN+rVV10", "program": "dft", "energy_above_hull_meV_per_atom": 49, "magnetic_order": "none"}, "notes_on_the_results": {"notes": ["The conductivity would be 36% higher without four-phonon scattering, and 2% lower in the relaxation-time approximation.", "Our own correction for the longest sound waves, which phono3py's mesh samples poorly, gives 10% of the conductivity.", "By the fitted force constants, the lowest optical mode at Γ is 48 cm⁻¹, moving the atoms mostly along a, with 84% of its kinetic energy on Te (82% on Te2) and 16% on Mg; and the lowest mode of the waves that double the cell, at q = (0, 1/2, 0), is 28 cm⁻¹, moving the atoms mostly along a, with 90% of its kinetic energy on Te (58% on Te1 and 32% on Te2). Under 40 cm⁻¹ the fit can be off by tens of cm⁻¹, and can hide a weak instability.", "A separate calculation of its harmonic spectrum, by frozen waves, found no imaginary mode at its own wavevectors."]}, "run_times": {"this_property": ["Drawing of randomly displaced supercells: 1 s on 4 vCPUs (Intel Xeon).", "r²SCAN+rVV10 single point, 172 runs: from 6 s (24 atoms, 12 k-points) to 31 s (40 atoms, 24 k-points) on 16 vCPUs (AMD EPYC), summing to 33 min.", "r²SCAN+rVV10 single point, 10 runs: from 18 s (24 atoms, 8 k-points) to 27 s (32 atoms, 6 k-points) on 4 vCPUs (AMD EPYC), summing to 3.5 min.", "r²SCAN DFPT permittivity and Born charges with their ground state (8 atoms, 80 k-points, further k-points of its own for the field's response): 32 s on 16 vCPUs (AMD EPYC).", "phono3py and FourPhonon, phonon Boltzmann transport with three-phonon scattering and randomly sampled four-phonon processes, after a fit of force constants to given forces (8 atoms, 1,309 three-phonon q-points): 3.6 min on 16 vCPUs (Intel Xeon).", "Together these used 10 vCPU-hours."]}}